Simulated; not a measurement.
{"formula": "K2AgCl3F", "space_group": "Immm", "property": "optical response and colour of a metal", "method": {"name": "r²SCAN+rVV10", "program": "dft", "known_error": "In our tests on 21 metals, its reflectance near 633 nm missed the measured one by 4 percentage points in the median, but by 19 to 28 in copper, TiN and AuAl₂, and in an earlier test by 38 in VN."}, "notes": ["The spectrum is that of independent particles, without local fields or spin–orbit coupling. The free electrons' damping isn't calculated, but taken as 0.1 eV. The transitions between bands are smeared by 0.1 eV, and their lifetimes, which would smooth peaks and dips, are left out.", "A reflectance is a flat surface's at normal incidence, and the colour is that of its mirror reflection in daylight. They and ε are means over polarisations. The film is free-standing and has that mean ε, and the sunlight is AM1.5G. The sphere is far smaller than the wavelength, and a value for a range is a mean over photon energy.", "The lowest plasmon is taken as the first energy at which ε₁ rises through zero with an ε₂ under 2, or under 5 if that zero is sharp. The strongest peak of energy loss can lie far higher."], "caution": "The crystal's structure or ground state is in some doubt; see the notes after the results.", "structure": {"cell": {"a": 4.332, "b": 4.887, "c": 16.011}, "sites": [["K", "4i", 0, 0, 0.3579], ["Ag", "2a", 0, 0, 0], ["Cl", "2d", 0.5, 0, 0.5], ["Cl", "4i", 0, 0, 0.1646], ["F", "2b", 0, 0.5, 0.5]], "relaxed_in": "r²SCAN+rVV10", "starting_structure": "a calculated one from the Alexandria database"}, "values": {"unscreened_plasma_energy_of_free_electrons_eV": 1.91, "least_unscreened_plasma_energy_over_polarisations_eV": 0.37, "polarisation_of_plasmon_and_onset": "along b", "lowest_plasmon_eV": 2.14, "interband_onset_eV": null, "width_of_clear_window_above_plasmon_eV": 3.77, "reflectance_percent": {"450 nm": 4, "550 nm": 9, "633 nm": 20, "650 nm": 24}, "permittivity_at_633_nm": {"ε1": 1.0, "ε2": 1.7}, "interband_ε2": {"0.5 eV": 12, "0.75 eV": 9.1, "1 eV": 1.7, "1.25 eV": 0.52, "1.5 eV": 0.35, "2 eV": 1.5, "3 eV": 0.84, "5 eV": 0.02}, "colour_CIELAB": {"L*": 38, "a*": 20, "b*": 26, "C*": 33}, "sunlight_absorbed_by_an_opaque_piece_percent": 66, "daylight_through_a_10_nm_film_percent": 89, "width_of_hyperbolic_range_eV": 1.11, "absorption_of_a_small_sphere_in_water_um2_per_um3": {"400 to 700 nm": 7.7, "700 to 1350 nm": 28}, "mean_interband_ε2_from_800_to_2500_nm": 4.5}, "ground_state": {"method": "r²SCAN+rVV10", "program": "dft", "energy_above_hull_meV_per_atom": 39, "magnetic_order": "none"}, "notes_on_the_results": {"notes": ["The free electrons' plasma energy is 1.91 eV (1.9 along a, 2.7 along b and 0.4 along c). The plasmon is given for light polarised along b, where the crystal conducts best. With the transitions between bands, the lowest plasmon lies at 2.14 eV, where that polarisation's ε₁ rises through zero and ε₂, with the free electrons' part, is 0.52. By axis, the lowest plasmons are: 1.75 eV along a, 2.14 eV along b and none under 8 eV (a zero at 0.16 eV is too damped) along c.", "Up to 8 eV, the mean ε₂ of the transitions between bands has local peaks of 14 at 0.6 eV, 1.9 at 1.9 eV and 0.94 at 2.9 eV. For light polarised along b, the ε₂ of the transitions between bands is already over 1 at 0.3 eV, the lowest energy that is looked at, so no onset is given. But it falls under 1 higher up. Counting only energies below 5 eV, it stays there longest from 1.16 eV, and that stretch ends at 5.91 eV. It stays under 1 from the plasmon up to 5.91 eV, which is a clear window of 3.77 eV.", "At 633 nm, by axis, ε is 0.55 + 0.19i along a, −0.34 + 0.56i along b and 2.8 + 4.2i along c. Depending on the polarisation, it reflects 2% along a, 35% along b and 21% along c, a contrast of 33 points.", "Between 0.5 and 5 eV, a small sphere of it in water absorbs with its most prominent peak at 1.44 eV, where its cross-section for each volume is 84 μm² per μm³ and ε is −3.5 + 0.66i for the polarisation that absorbs most. The sphere's plasmon needs ε₁ near −3.5 and a small ε₂.", "From 0.69 eV to 1.80 eV the crystal is hyperbolic: ε₁ is negative for one polarisation and positive for another, and in both larger in size than ε₂. The loss matters least at 1.32 eV, where ε is −2.4 + 0.82i along a, −4.9 + 0.87i along b and 5.0 + 0.03i along c. Its lower end is set by the negative ε₁, and just beyond it ε is −26 + 26i along b. Its upper end is set by the positive ε₁, and just beyond it ε is 5.3 + 5.4i along c.", "The remaining notes are on the crystal's structure and ground state.", "By the formula's charges, there are holes on its Ag or its anions, which r²SCAN+rVV10 may spread too far. So the real crystal may have moments or a gap, as most other salts with such holes do in our calculations."]}, "run_times": {"this_property": ["r²SCAN+rVV10 single point with independent-particle optics (7 atoms, 392 k-points, 196-point k-mesh for the optics, 81 bands, k·p interpolation between the k-points): 85 s on 4 vCPUs (Intel Xeon)."]}}